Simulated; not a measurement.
{"formula": "V2RuPd6", "space_group": "C2/m", "property": "plasma frequency and Fermi velocity", "method": {"name": "r²SCAN", "program": "The DFT code and BoltzTraP2 26.3.1", "known_error": "In our tests on 28 metals, its plasma frequencies missed the measured ones by 13% in the median and were mostly too high, most of all in the magnets Fe and FeSn, at 1.7 and 2.6 times the measured."}, "notes": ["BoltzTraP2 interpolated the bands from 3248 irreducible k-points. The sums over the Fermi surface are at 300 K, without spin–orbit coupling. The plasma frequency is Drude's, unscreened. All electrons are taken to have one mean free path λ, which isn't calculated. Correlations that make electrons heavier are left out.", "These are the figures of the magnetic order that is given, and can change much with that order.", "The remaining notes are on the crystal's structure and ground state.", "r²SCAN can give a metal moments that are too large, or that the real one lacks, and can choose the wrong order."], "caution": "The crystal's structure or ground state is in some doubt; see the notes after the results.", "structure": {"cell": {"a": 11.823, "b": 3.776, "c": 6.159, "beta": 108.55}, "sites": [["V", "4i", 0.4448, 0, 0.6887], ["Ru", "2a", 0, 0, 0], ["Pd", "4i", 0.1058, 0, 0.6612], ["Pd", "4i", 0.2177, 0, 0.3348], ["Pd", "4i", 0.3363, 0, 1.0009]], "relaxed_in": "r²SCAN", "starting_structure": "a calculated one from the Alexandria database"}, "values": {"plasma_frequency_eV": 3.61, "rms_fermi_velocity_1e5_m_per_s": 2.82, "resistivity_times_mean_free_path_1e-16_ohm_m2": 12.1, "lowest_plasma_frequency_eV": 3.41, "highest_plasma_frequency_eV": 3.78, "resistivity_times_mean_free_path_along_best_axis_1e-16_ohm_m2": 11.2, "resistivity_times_mean_free_path_along_worst_axis_1e-16_ohm_m2": 13.3, "spin_polarisation_of_current_percent": -1}, "ground_state": {"method": "r²SCAN", "program": "dft", "energy_above_hull_meV_per_atom": 61, "magnetic_order": "ferrimagnetic"}, "notes_on_the_results": {"notes": ["The plasma frequency is 3.78 eV along b, 3.62 at 15° from the normal to the ab plane and 3.41 at 15° from a, with a root mean square of 3.61.", "The resistivity times λ is 11.2 × 10⁻¹⁶ Ω m² at 7° from the normal to the ab plane, 12.1 along b and 13.3 at 7° from a, with a harmonic mean of 12.1.", "The mean plasma frequency is 2.54 eV for the majority spin and 2.56 eV for the minority spin, which add in squares. In these sums the two spins have 0.66 and 0.24 states per eV and atom, with root-mean-square velocities of 2.32 and 3.87 × 10⁵ m/s. With one relaxation time, the current's spin polarisation is 1%, in favour of the minority spin.", "The remaining notes are on the crystal's structure and ground state.", "The ground state leaves out spin–orbit coupling, which is strong on Ru, and can change or remove the moments, and with them the order and any gap."]}, "run_times": {"this_property": ["r²SCAN single point with band energies, 15 runs (9 atoms, 800 k-points, spin-polarised): from 25 s to 52 s (both of those: bands at 464 k-points) on 16 vCPUs (AMD EPYC), summing to 9.8 min.", "BoltzTraP2, band interpolation and Boltzmann transport, 3 runs (9 atoms): from 4 s (13 bands, 164 irreducible k-points) to 10 s (14 bands, 1,171 irreducible k-points) on 4 vCPUs (AMD EPYC), summing to 19 s.", "BoltzTraP2, band interpolation and Boltzmann transport (9 atoms, 14 bands, 3,248 irreducible k-points): 28 s on 32 vCPUs (AMD EPYC).", "Together these used 2.9 vCPU-hours."]}}